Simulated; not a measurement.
{"formula": "Cs2ZnCrS4", "space_group": "Fddd", "property": "Bader charges", "method": {"name": "r²SCAN+rVV10, with Bader's analysis of the density", "program": "our DFT code", "known_error": "In our tests on over 100 crystals, our DFT code's and VASP's mean charges of an element differed by 0.01 e in the median, and by about 0.3 e at most, in perchlorates, where our DFT code's match a calculation with all the electrons."}, "notes": ["A Bader charge is not an oxidation state: in a salt it's usually smaller, and in an alloy it also counts how the atoms share the space.", "Our own script averages the atoms' charges, and gives any maximum of the density on a bond between two like atoms of a non-metal or metalloid to those atoms.", "The remaining notes are on the crystal's structure and ground state.", "Without a U, the gap in r²SCAN+rVV10 of a compound with moments on an open d shell can be several times too narrow.", "r²SCAN+rVV10 can choose the wrong magnetic order, or give one to a crystal that really has none."], "structure": {"origin_choice": 2, "cell": {"a": 5.703, "b": 13.587, "c": 24.264}, "sites": [["Cs", "16g", 0.125, 0.125, 0.3011], ["Zn", "8a", 0.125, 0.125, 0.125], ["Cr", "8b", 0.125, 0.125, 0.625], ["S", "32h", 0.1072, 0.2834, 0.8244]], "relaxed_in": "r²SCAN+rVV10", "starting_structure": "a calculated one from the Alexandria database"}, "values": {"mean_charges_e": {"Cs": 0.83, "Zn": 0.88, "Cr": 1.37, "S": -0.98}, "mean_basin_volumes_Å3": {"Cs": 38.2, "Zn": 13.0, "Cr": 10.4, "S": 33.8}}, "ground_state": {"method": "r²SCAN+rVV10", "program": "our DFT code", "energy_above_hull_meV_per_atom": 38, "magnetic_order": "antiferromagnetic"}, "run_times": {"this_property": ["Our DFT code, r²SCAN+rVV10 single point with Bader charges (32 atoms, 60 k-points, spin-polarised): 2.4 min on 16 vCPUs (Intel Xeon)."]}}